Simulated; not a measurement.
{"formula": "Y4RuCu2In", "space_group": "R-3m", "property": "relaxed structure and formation energy", "method": {"name": "r²SCAN", "program": "dft", "known_error": "On alloys and other crystals with few anions or none in our tests, it missed measured formation enthalpies by 0.05 eV per atom and volumes by 1.5% on average. Its competing phases and elements may have used any of our builds. Put on one zero, their energies agreed within 0.13 meV per atom in nine of ten, but about one magnetic run in fifty ended in another state."}, "notes": ["A learned potential took the relaxation's first steps, and DFT finished it. No distortion of lower symmetry was looked for, except any that an order of spins or orbitals brings, so the crystal may be unstable against one.", "The hull is built from a list of measured and predicted phases of these elements, in the same method. Most of those were relaxed by a learned potential and then loosely by DFT, which in a few left the potential's cell as it was.", "In our tests the cohesive energies of 22 transition metals missed by 0.4 eV per atom on average, and a compound carries its elements' errors in proportion.", "The states at the Fermi level are averaged over about 0.1 eV.", "A label such as Y1 counts that element's sites, in the structure's order.", "The formation energy is relative to hcp Y (ferromagnetic in r²SCAN, unlike the real metal; the moments lower that metal by about 40 meV per Y atom), hcp Ru, fcc Cu and tetragonal In.", "Our list of phases has no other structure of this formula, so none was compared."], "values": {"formation_energy_eV_per_atom": -0.368, "energy_above_hull_meV_per_atom": 27, "cohesive_energy_eV_per_atom": 4.49, "band_gap_eV": 0.0, "states_at_fermi_level_per_eV_per_atom": 0.49, "unenhanced_sommerfeld_coefficient_mJ_per_K2_per_mol_of_atoms": 1.14, "density_g_per_cm3": 6.6, "volume_Å3_per_atom": 21.98, "magnetic_order": "none", "dimensions_of_bonding": 3, "is_polar": false, "nearest_neighbours_Å": {"Y–Ru": 2.82, "Y–Cu": 2.95, "Y–In": 3.14}, "neighbours": {"Y1": "1 Ru at 2.82 Å, 4 Cu (3 at 2.95 and 1 at 3.14 Å), 3 In at 3.14 Å and 3 Y at 3.50 Å", "Y2": "3 Ru at 3.00 Å, 4 Cu (1 at 3.03 and 3 at 3.18 Å), 1 In at 3.23 Å and 6 Y (3 at 3.34 and 3 at 3.50 Å)", "Ru": "8 Y (2 at 2.82 and 6 at 3.00 Å) [cube]", "Cu": "8 Y at 2.95 to 3.18 Å and 3 In at 3.45 Å", "In": "8 Y (6 at 3.14 and 2 at 3.23 Å) and 6 Cu at 3.45 Å"}, "shortest_distances_of_other_pairs_Å": {"Ru–Cu": 3.62}, "lowest_mixture_of_other_formulas": [{"formula": "Y2Cu2In", "space_group": "P4/mbm", "share_of_atoms": 0.556, "formation_energy_eV_per_atom": -0.433, "structure_is_from": "the Materials Project"}, {"formula": "Y7Ru3", "space_group": "Pnma", "share_of_atoms": 0.278, "formation_energy_eV_per_atom": -0.326, "structure_is_by_analogy": true}, {"formula": "Y2RuCu", "space_group": "P4/mmm", "share_of_atoms": 0.111, "formation_energy_eV_per_atom": -0.316, "structure_is_from": "OQMD"}, {"formula": "Y2RuIn", "space_group": "P4/mmm", "share_of_atoms": 0.056, "formation_energy_eV_per_atom": -0.523, "structure_is_by_analogy": true}], "energy_above_that_mixture_meV_per_atom": 27}, "structure": {"cell": {"a": 4.993, "c": 24.434}, "sites": [["Y", "6c", 0, 0, 0.1155], ["Y", "6c", 0, 0, 0.3678], ["Ru", "3a", 0, 0, 0], ["Cu", "6c", 0, 0, 0.2439], ["In", "3b", 0, 0, 0.5]], "relaxed_in": "r²SCAN", "before_relaxation": {"source": "a calculated one from the Alexandria database", "space_group": "R-3m", "cell": {"a": 5.022, "c": 24.557}, "sites": [["Y", "6c", 0, 0, 0.1155], ["Y", "6c", 0, 0, 0.3679], ["Ru", "3a", 0, 0, 0], ["Cu", "6c", 0, 0, 0.2433], ["In", "3b", 0, 0, 0.5]]}}, "notes_on_the_results": {"notes": ["No lower state came from starting with parallel spins."]}, "run_times": {"relaxation_and_ground_state": ["The learned potential PET-MAD, first guess at the structure, which DFT may not use (8 atoms): 12 s on 4 vCPUs (AMD EPYC).", "r²SCAN single point, 5 runs (8 atoms): from 7 s (196 k-points, light settings) to 15 s (196 k-points, spin-polarised, light settings) on 4 vCPUs (AMD EPYC), summing to 56 s.", "r²SCAN relaxation (8 atoms, 256 k-points, 6 steps): 8 s on 16 vCPUs (AMD EPYC).", "r²SCAN single point with band energies (8 atoms, 256 k-points, bands at 150 k-points): 9 s on 16 vCPUs (AMD EPYC).", "Together these used 9.1 vCPU-minutes."]}}